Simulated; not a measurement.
{"formula": "RbSrNpCl6", "space_group": "P-31c", "property": "magnetic ground state among collinear orders", "method": {"name": "r²SCAN+U (U = 1 eV on Np)", "program": "dft", "known_error": "Our tests don't give its error for the magnetic order of a compound of Np or Pu, and it can choose the wrong order, or give one to a crystal that really has none."}, "notes": ["The moments are spins alone, and a site's is that within a sphere whose radius is about 0.4 of its atom's shortest bond.", "The values with spin–orbit coupling rest on a further run, with no atom moved and the spins started along c. All the others leave it out. A small change in an actinide's spin doesn't show that the coupling matters little.", "The moments on neptunium are the spins alone, without the orbital moment, which opposes the spin and is usually as large or larger. The real moments on neptunium, and their order, may be quite different, or they may vanish.", "This is the lowest state found from six collinear starts.", "With spin–orbit coupling a gap in r²SCAN+U is usually too narrow, so it needn't be nearer the real one than the gap without."], "caution": "Some of these results are doubtful; see the notes after them.", "structure": {"cell": {"a": 7.527, "c": 13.407}, "sites": [["Rb", "2b", 0, 0, 0], ["Sr", "2c", "1/3", "2/3", 0.25], ["Np", "2d", "2/3", "1/3", 0.25], ["Cl", "12i", 0.0129, 0.373, 0.6373]], "relaxed_in": "r²SCAN+U (U = 1 eV on Np)", "starting_structure": "a calculated one from the Alexandria database"}, "values": {"magnetic_order": "ferromagnetic", "kind_of_order_is_decided_in_this_method": false, "net_moment_μB_per_formula_unit": 4.0, "magnetisation_T": 0.14, "site_moments_μB": {"Np": 3.7}, "with_spin_orbit": {"sizes_of_spin_moments_μB": {"Np": 3.58}, "net_spin_moment_μB_per_formula_unit": 3.88}, "without_it_on_the_same_k_points": {"sizes_of_spin_moments_μB": {"Np": 3.7}, "net_spin_moment_μB_per_formula_unit": 4.0}}, "ground_state": {"method": "r²SCAN+U", "program": "dft", "energy_above_hull_meV_per_atom": 60}, "notes_on_the_results": {"notes": ["The magnetic order is undecided, since the lowest states are too close to rank with confidence. One of them has opposed spins and no net moment, and the values are for another. The spins lie 7.5 Å or more apart and hardly couple, so they would be paramagnetic at all but the lowest temperatures.", "The electrons with a U may settle in several states, and this is the lowest that a search found in this cell."]}}